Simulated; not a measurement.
{"formula": "BaIn3Bi3", "space_group": "R-3", "property": "Bader charges", "method": {"name": "r²SCAN+rVV10, with Bader's analysis of the density", "program": "our DFT code", "known_error": "In our tests on over 100 crystals, our DFT code's and VASP's mean charges of an element differed by 0.01 e in the median, and by about 0.3 e at most, in perchlorates, where our DFT code's match a calculation with all the electrons."}, "notes": ["A Bader charge is not an oxidation state: in a salt it's usually smaller, and in an alloy it also counts how the atoms share the space.", "Our own script averages the atoms' charges, and gives any maximum of the density on a bond between two like atoms of a non-metal or metalloid to those atoms.", "Electrons between the atoms, as in an electride, count as an atom's unless the density has a maximum there.", "The values leave out spin–orbit coupling."], "values": {"mean_charges_e": {"Ba": 1.26, "In": 0.19, "Bi": -0.61}, "mean_basin_volumes_Å3": {"Ba": 29.5, "In": 30.1, "Bi": 43.5}}, "structure": {"cell": {"a": 8.766, "c": 22.558}, "sites": [["Ba", "6c", 0, 0, 0.1674], ["In", "18f", 0.0075, 0.3717, 0.3798], ["Bi", "18f", 0.0052, 0.2982, 0.5812]], "relaxed_in": "r²SCAN+rVV10", "starting_structure": "a calculated one from the Alexandria database"}, "ground_state": {"method": "r²SCAN+rVV10", "program": "our DFT code", "energy_above_hull_meV_per_atom": 70, "magnetic_order": "none"}, "run_times": {"this_property": ["Our DFT code, r²SCAN+rVV10 single point with Bader charges (14 atoms, 6×6×6 k-mesh): 29 s on 16 vCPUs (Intel Xeon)."]}}